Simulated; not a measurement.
{"formula": "Pd3P2S8", "space_group": "P-3m1", "property": "band gap's change with temperature", "method": {"name": "the non-adiabatic theory of Allen, Heine and Cardona, with r²SCAN's electrons and harmonic phonons from displaced atoms in a supercell", "program": "VASP 6.6.1, with our DFT code for the Born charges, the electronic permittivity and the expansion's effect on the gap; UPET 0.3.1 for the learned potentials; phonopy 4.13.0 to test the phonons; and our own scripts for the force constants, the longest polar waves, Fröhlich's estimate and the expansion", "known_error": "In our tests on tetrahedral group IV, III–V and II–VI semiconductors, 12 slopes near 300 K were typically 12% off measurement, mostly too gentle, and 15 zero-point shifts 40% off (most against the values in Miglio et al., arXiv:2011.12765), mostly too large in size, but other crystals may err far more: in LiH the method missed nearly all of the gap's measured fall from 0 to 300 K."}, "notes": ["Each shift, and each change of the cell, is from the static crystal, whose atoms are at rest. A band edge's shift is positive upward in energy. The edges' wave vectors are the ground state's, and a real or warm crystal may order its valleys otherwise. Excitons, spin–orbit coupling and the phonons' anharmonicity are left out.", "The thermal expansion is by the quasi-harmonic approximation to first order, in the learned potential PET-OMAD, on a structure that the potential relaxed and DFT didn't. Its strains are put on the cell that is given, and DFT gives their effect on the gap.", "That expansion may be far off, as the learned potential that gives it has no dispersion, which layers, chains and molecules need.", "The phonons were calculated in one supercell, of 78 atoms and with one wave vector for its electrons, and interpolated to a mesh of 12×12×12, with a correction for longer polar waves.", "The vibrations are calculated without rVV10, in the cell that was relaxed with it.", "In our tests on layered HfS₂ and MoSe₂, the gap's fall from 0 to 300 K at a fixed lattice was a fifth and a half of the measured one (PMC9502516 and PMC8978178), and the expansion made both misses larger.", "Fröhlich's binding, αħω, is what the field of the polar phonons alone would give a carrier at its band edge, and is only for comparison. Its mass is the square of the mean of √m over directions and over the edge's bands, a polar phonon's energy from the edge.", "The remaining notes are on the crystal's structure and ground state.", "The gap in r²SCAN+rVV10 is typically 20 to 30% too narrow, by our tests."], "caution": "Some of these results are doubtful; see the notes after them.", "values": {"slope_at_300_K_meV_per_K": null, "zero_point_shift_meV": null, "shift_at_300_K_meV": null, "change_from_0_to_300_K_meV": null, "band_gap_at_300_K_in_r²SCAN+rVV10_eV": null, "by_vibrations_at_a_fixed_lattice": {"slope_at_300_K_meV_per_K": -0.38, "zero_point_shift_meV": -80, "shift_at_300_K_meV": -157}, "valence_edge_at_a_fixed_lattice": {"at": "A", "slope_at_300_K_meV_per_K": 0.13, "zero_point_shift_meV": 29, "shift_at_300_K_meV": 58}, "conduction_edge_at_a_fixed_lattice": {"at": "K", "slope_at_300_K_meV_per_K": -0.25, "zero_point_shift_meV": -50, "shift_at_300_K_meV": -99}, "frohlich_coupling": {"hole": 0.4, "electron": 0.32}, "frohlich_binding_meV": {"hole": 18, "electron": 15}, "frohlich_mass_m_e": {"hole": 1.7, "electron": 1.2}, "mean_electronic_permittivity": 6.4, "mean_static_permittivity": 7.3, "mean_polar_phonon_meV": 46, "mean_phonon_meV": 33, "rms_displacement_along_one_axis_pm": {"P": {"0 K": 4.9, "300 K": 11.7}, "S": {"0 K": 5.6, "300 K": 13.1}, "Pd": {"0 K": 4.1, "300 K": 11.3}}}, "structure": {"cell": {"a": 6.882, "c": 7.242}, "sites": [["Pd", "3e", 0.5, 0, 0], ["P", "2d", "1/3", "2/3", 0.3333], ["S", "2d", "1/3", "2/3", 0.5972], ["S", "6i", 0.1794, 0.8206, 0.1872]], "relaxed_in": "r²SCAN+rVV10", "starting_structure": "a measured one from the Crystallography Open Database"}, "ground_state": {"method": "r²SCAN+rVV10", "program": "our DFT code", "energy_above_hull_meV_per_atom": 0, "band_gap_eV": 1.69, "magnetic_order": "none"}, "notes_on_the_results": {"notes": ["Relaxed again for the vibrations, in the same cell, the atoms move by up to 0.01 Å.", "The expansion changes the volume by +0.31% at 0 K and +2.10% at 300 K, by which temperature it has changed a by +2.80% and c by −3.39%.", "That would move the gap by +4 meV at 0 K and +5 meV at 300 K, with a slope of −0.189 meV/K.", "With that expansion the gap's shifts at 0 and 300 K would be −75 and −152 meV, with a slope of −0.565 meV/K. Those totals are too unsure to be among the values, and the shifts at a fixed lattice aren't those of a real crystal.", "Halving that mesh moves the shifts at 0 and 300 K by 2 and 1 meV, and the slope by 0.00 meV/K.", "In VASP's runs for the vibrations, the gap between the wave vectors of the ground state's edges is 1.69 eV before any shift.", "The modes that slide and bend the layers are therefore rough, and so is the slope, which they feed."]}, "run_times": {"this_property": ["Our DFT code, r²SCAN single point (13 atoms, 4×4×4 k-mesh): 6 s on 4 vCPUs (AMD EPYC).", "Our DFT code, r²SCAN DFPT permittivity and Born charges with their ground state (13 atoms, 4×4×4 k-mesh, further k-points of its own for the field's response): 11 s on 16 vCPUs (AMD EPYC).", "The learned potential PET-OMAD, relaxation, and quasi-harmonic phonons in supercells (13-atom unit cell): 75 s on 4 vCPUs (AMD EPYC).", "Our DFT code, r²SCAN+rVV10 single point, 4 runs (13 atoms, 144 k-points): 8 to 9 s each on 4 vCPUs (AMD EPYC), summing to 35 s.", "Our DFT code, r²SCAN+rVV10 single point with band energies, 4 runs (13 atoms, 48 k-points): from 3 s to 5 s (both of those: bands at 34 k-points) on 16 vCPUs (AMD EPYC), summing to 16 s.", "Our DFT code, r²SCAN+rVV10 single point with band energies, 3 runs (13 atoms, 48 k-points): from 5 s (bands at 3 k-points) to 6 s (bands at 6 k-points) on 4 vCPUs (AMD EPYC), summing to 16 s."]}}